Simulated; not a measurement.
{"formula": "Nb5In2", "space_group": "C2/m", "property": "Bader charges", "method": {"name": "r²SCAN, with Bader's analysis of the density", "program": "our DFT code", "known_error": "In our tests on over 100 crystals, our DFT code's and VASP's mean charges of an element differed by 0.01 e in the median, and by about 0.3 e at most, in perchlorates, where our DFT code's match a calculation with all the electrons."}, "notes": ["Sites are numbered by element in the order of the structure's list, and are given only where an element's atoms differ by 0.05 e or more.", "A Bader charge is not an oxidation state: in a salt it's usually smaller, and in an alloy it also counts how the atoms share the space.", "Our own script averages the atoms' charges, and gives any maximum of the density on a bond between two like atoms of a non-metal or metalloid to those atoms.", "Electrons between the atoms, as in an electride, count as an atom's unless the density has a maximum there."], "structure": {"cell": {"a": 10.082, "b": 3.565, "c": 7.452, "beta": 96.56}, "sites": [["Nb", "2a", 0, 0, 0], ["Nb", "4i", 0.1488, 0, 0.4229], ["Nb", "4i", 0.3022, 0, 0.8665], ["In", "4i", 0.4202, 0, 0.2837]], "relaxed_in": "r²SCAN", "starting_structure": "a calculated one from the Alexandria database"}, "values": {"mean_charges_e": {"Nb": 0.24, "In": -0.6}, "charges_of_unlike_sites_e": {"Nb1": 0.17, "Nb2": 0.28, "Nb3": 0.23}, "mean_basin_volumes_Å3": {"Nb": 18.1, "In": 21.2}}, "ground_state": {"method": "r²SCAN", "program": "our DFT code", "energy_above_hull_meV_per_atom": 56, "magnetic_order": "none"}, "run_times": {"this_property": ["Our DFT code, r²SCAN single point with Bader charges (7 atoms, 750 k-points): 14 s on 16 vCPUs (AMD EPYC)."]}}